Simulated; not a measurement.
{"formula": "Na6Fe2(CO3)4(SO4)", "space_group": "Fddd", "property": "electric field gradients and quadrupole couplings", "method": {"name": "r²SCAN+U (U = 2.5 eV on Fe)", "program": "dft", "known_error": "In our tests on 74 crystals, none a known magnet or with a U, 83 quadrupole couplings lay typically 10% from the measured ones, but small ones can be far off, and in four salts with nearly degenerate d orbitals Fe's Mössbauer splittings were mostly 1.6 to 3 times too large."}, "notes": ["The gradients are for atoms at rest. Vzz is the tensor's principal value of largest size. A coupling is the size of eQVzz/h, for the isotope's tabulated quadrupole moment Q (Stone, IAEA, INDC(NDS)-0833, 2021). A site's number counts its element's sites in the structure's order.", "The gradients are those of the magnetic state, whose order, uneven filling of the orbitals or slight distortion can give a site a gradient or an asymmetry that the structure's symmetry forbids. Where it makes a site's atoms differ, the largest is given. An NQR line leaves out the hyperfine field of that order, which would split it.", "The remaining notes are on the crystal's structure and ground state.", "In our tests on oxides, the gap in r²SCAN with a U missed measured ones by 0.5 eV on average, and was about as often too wide as too narrow.", "r²SCAN+U can choose the wrong magnetic order, or give one to a crystal that really has none.", "With a U, an order of the d orbitals can distort a crystal far more than it really does."], "caution": "Some of these results are doubtful; see the notes after them.", "structure": {"origin_choice": 2, "cell": {"a": 13.797, "b": 13.896, "c": 13.998}, "sites": [["Na", "16e", 0.4087, 0.125, 0.125], ["Na", "16f", 0.125, 0.4093, 0.125], ["Na", "16g", 0.125, 0.125, 0.4106], ["Fe", "16c", 0, 0, 0], ["C", "32h", 0.0309, 0.0302, 0.221], ["S", "8b", 0.125, 0.125, 0.625], ["O", "32h", 0.0188, 0.0991, 0.2811], ["O", "32h", 0.0292, 0.2679, 0.4022], ["O", "32h", 0.0628, 0.0633, 0.5637], ["O", "32h", 0.1022, 0.2792, 0.018]], "relaxed_in": "r²SCAN+U (U = 2.5 eV on Fe)", "starting_structure": "a calculated one from the Materials Project"}, "values": {"sites": {"Na1": {"Vzz_1e21_V_per_m2": -0.77, "asymmetry": 1.0, "isotope": "23Na", "quadrupole_coupling_size_MHz": 1.94, "highest_NQR_line_MHz": 1.12}, "Na2": {"Vzz_1e21_V_per_m2": 0.94, "asymmetry": 0.43, "Vzz_axis": "at 59° to its shortest bond (to O)", "isotope": "23Na", "quadrupole_coupling_size_MHz": 2.37, "highest_NQR_line_MHz": 1.22}, "Na3": {"Vzz_1e21_V_per_m2": 0.9, "asymmetry": 0.64, "Vzz_axis": "at 58° to its shortest bond (to O)", "isotope": "23Na", "quadrupole_coupling_size_MHz": 2.28, "highest_NQR_line_MHz": 1.21}, "Fe": {"Vzz_1e21_V_per_m2": 17.6, "asymmetry": 0.5}, "C": {"Vzz_1e21_V_per_m2": 3.1, "asymmetry": 0.08}, "S": {"Vzz_1e21_V_per_m2": 0.013, "asymmetry": 0.82, "isotope": "33S", "quadrupole_coupling_size_MHz": 0.022, "highest_NQR_line_MHz": 0.012}, "O1": {"Vzz_1e21_V_per_m2": -12.6, "asymmetry": 0.97, "isotope": "17O", "quadrupole_coupling_size_MHz": 7.79, "highest_NQR_line_MHz": 2.07}, "O2": {"Vzz_1e21_V_per_m2": -12.7, "asymmetry": 0.95, "isotope": "17O", "quadrupole_coupling_size_MHz": 7.86, "highest_NQR_line_MHz": 2.09}, "O3": {"Vzz_1e21_V_per_m2": 13.0, "asymmetry": 0.0, "isotope": "17O", "quadrupole_coupling_size_MHz": 8.06, "highest_NQR_line_MHz": 2.42}, "O4": {"Vzz_1e21_V_per_m2": 12.7, "asymmetry": 0.95, "isotope": "17O", "quadrupole_coupling_size_MHz": 7.86, "highest_NQR_line_MHz": 2.1}}}, "ground_state": {"method": "r²SCAN+U", "program": "dft", "energy_above_hull_meV_per_atom": 0, "magnetic_order": "antiferromagnetic"}, "notes_on_the_results": {"notes": ["Where the asymmetry is near 1, Vzz's sign and axis say little.", "The remaining notes are on the crystal's structure and ground state.", "The crystal's relaxation began in space group Fd-3 with 58 atoms in the primitive cell, and didn't keep that symmetry.", "The electrons with a U may settle in several states, and this is the lowest that a search found in this cell."]}, "run_times": {"this_property": ["r²SCAN+U single point with electric field gradients (58 atoms, 4×4×4 k-mesh, spin-polarised): 2.7 min on 16 vCPUs (AMD EPYC)."]}}